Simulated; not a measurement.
{"formula": "Ba6CeO8", "space_group": "Fm-3m", "property": "orbital make-up of the electronic states", "method": {"name": "r²SCAN, with Löwdin's projections of the states", "program": "our DFT code", "known_error": "In our tests on 61 crystals, our DFT code and VASP agreed within 0.05 eV on a centre and 1 point on a share nine times in ten, but another choice of orbitals often changes a share by 10 to 60% of itself, and typically moves a centre by 0.1 eV, or by 0.3 for an early metal's d and 0.7 for a metal's p."}, "notes": ["Our DFT code projects the states on free atoms' orbitals, made orthogonal by Löwdin's method, and our own script averages over energy, so counts and shares are approximate.", "A shell's centre is the mean energy of the middle 80% of its filled states, over all its element's atoms, and its marks are the means around their 10% and 90% points. Its count includes its share of the bonds, so a formally empty shell has one too.", "What a shell has below the lowest energy that is counted, as in the 2s bands of N, O and F, is left out, so its count can be short.", "Energies are from the valence-band top, and states are counted down to −12 eV, or −17 for Ba 5p. A shell may have gaps between its marks, so its centre is a mean and needn't be a level. Weight in a distant band can pull a mark far out, and the centre too.", "The shares of the highest filled and the lowest empty state are means over any states that are degenerate with them. Those within 0.3 eV can differ, since a flatter band nearby can outweigh that state.", "The rest of the states lies in shells that aren't named, such as most elements' outer s, or in no orbital, as between the atoms. Most metals' empty p shells aren't projected on, so their neighbours' counts and shares take in part of that weight.", "The empty d shell of Ba is projected on for the shares, and not for the counts.", "The d shells of Ba and Ce are wide enough to take in part of the neighbours' states, so their weight in the filled states can be too high.", "These states are calculated without spin–orbit coupling, which would split Ba 5p and Ce 4f.", "The remaining notes are on the crystal's structure and ground state.", "The gap in r²SCAN is typically 20 to 30% too narrow, by our tests."], "values": {"filled_shells": {"Ba 5p": {"electrons_per_atom": 5.9, "centre_eV": -10.93, "lower_mark_eV": -11.5, "upper_mark_eV": -10.4}, "Ce 5d": {"electrons_per_atom": 1.6, "centre_eV": -1.71, "lower_mark_eV": -4.0, "upper_mark_eV": -0.9}, "Ce 4f": {"electrons_per_atom": 0.9, "centre_eV": -0.62, "lower_mark_eV": -1.3, "upper_mark_eV": -0.3}, "O 2p": {"electrons_per_atom": 5.2, "centre_eV": -0.99, "lower_mark_eV": -1.8, "upper_mark_eV": -0.3}}, "shares_within_0.3_eV_of_the_valence_band_top_percent": {"O 2p": 85, "Ba 5d": 4, "Ce 4f": 3, "the rest": 8}, "shares_within_0.3_eV_of_the_conduction_band_bottom_percent": {"Ce 4f": 96, "Ba 5d": 3}, "shares_of_the_highest_filled_state_percent": {"O 2p": 90, "the rest": 9}, "shares_of_the_lowest_empty_state_percent": {"Ce 4f": 93, "Ba 5d": 7}}, "structure": {"cell": {"a": 10.917}, "sites": [["Ba", "24d", 0, 0.25, 0.25], ["Ce", "4a", 0, 0, 0], ["O", "8c", 0.25, 0.25, 0.25], ["O", "24e", 0.2093, 0, 0]], "relaxed_in": "r²SCAN", "starting_structure": "a calculated one from the Alexandria database"}, "ground_state": {"method": "r²SCAN", "program": "our DFT code", "energy_above_hull_meV_per_atom": 21, "magnetic_order": "none"}, "notes_on_the_results": {"notes": ["The highest energy at which Ba 5p holds most of the states is −10.43 eV, and the next band begins 8.15 eV above that."]}, "run_times": {"this_property": ["Our DFT code, r²SCAN single point with density of states, 2 runs (15 atoms, 4×4×4 k-mesh, 9×9×9 k-mesh for the density of states): 15 to 23 s each on 16 vCPUs (Intel Xeon).", "Of these, the runs added for the analysis of the shells (methods run: r²SCAN) used 6.1 vCPU-minutes.", "Of these, the runs added for the analysis of the band edges (methods run: r²SCAN) used 4.0 vCPU-minutes.", "A calculation may also rest on runs that weren't added for it."]}}